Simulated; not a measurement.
{"formula": "CuSiF6·4H2O", "space_group": "P2_1/c", "property": "band gap and magnetic moments under pressure", "method": {"name": "r²SCAN+rVV10, from cells of slightly less and more volume with the shape and atoms relaxed, at 0 K", "program": "dft", "known_error": "In our tests of r²SCAN on nine mostly stiff crystals without moments, the gap's dE/d ln V was on average 1.0 eV from the measured one and its dE/dP 7 meV per GPa, though a soft crystal's error per GPa can be many times that, and those tests say nothing of a magnet's slopes."}, "notes": ["Its molecules, chains or layers are only weakly bound to one another, so the modulus, and any slope per GPa, is rough.", "The remaining notes are on the crystal's structure and ground state.", "Without a U, the gap in r²SCAN+rVV10 of a compound with moments on an open d shell can be several times too narrow.", "r²SCAN+rVV10 can choose the wrong magnetic order, or give one to a crystal that really has none."], "caution": "Some of these results are doubtful; see the notes after them.", "structure": {"cell": {"a": 5.157, "b": 9.436, "c": 7.16, "beta": 105.68}, "sites": [["Cu", "2a", 0, 0, 0], ["H", "4e", 0.219, 0.1432, 0.7854], ["H", "4e", 0.2168, 0.2329, 0.9666], ["H", "4e", 0.2433, 0.7227, 0.4554], ["H", "4e", 0.2457, 0.6224, 0.2827], ["Si", "2d", 0.5, 0, 0.5], ["O", "4e", 0.1104, 0.1644, 0.8749], ["O", "4e", 0.2577, 0.6233, 0.4213], ["F", "4e", 0.2462, 0.6028, 0.0374], ["F", "4e", 0.2971, 0.0614, 0.2929], ["F", "4e", 0.4025, 0.1369, 0.6223]], "relaxed_in": "r²SCAN+rVV10", "starting_structure": "a measured one, of the deuterated compound, from the Crystallography Open Database"}, "values": {"gap_slope_with_pressure_meV_per_GPa": -23.2, "gap_slope_with_log_volume_eV": 0.72, "least_direct_gap_slope_with_log_volume_eV": 0.79, "log_moment_slope_with_log_volume": 0.0, "hydrostatic_bulk_modulus_GPa": 30.9}, "ground_state": {"method": "r²SCAN+rVV10", "program": "dft", "energy_above_hull_meV_per_atom": 0, "band_gap_eV": 1.98, "magnetic_order": "ferromagnetic", "kind_of_order_is_decided_in_this_method": false}, "notes_on_the_results": {"notes": ["With 2% less and more volume (steps of 0.02 in ln V), and the shape and atoms relaxed, in the same magnetic order, the pressure changes by +0.66 and −0.58 GPa, which is a bulk modulus of 30.9 GPa. Each 1% of volume changes a by 0.52%, b by 0.20% and c by 0.20%, and the angles too.", "The r²SCAN+rVV10 gap changes by −14 meV when squeezed and by +14 meV when stretched, so dE/d ln V is 0.72 eV and dE/dP is −23.2 meV per GPa.", "The least direct gap changes by −17 meV when squeezed and by +15 meV when stretched, so its dE/d ln V is 0.79 eV and its dE/dP is −25.5 meV per GPa.", "The integral of the spin density's size, which is 0.06 μB per atom, changes by 0.00% when squeezed and by 0.00% when stretched, so d ln m/d ln V is 0.00. The net moment doesn't change.", "A slope of under 1 eV in the volume is within the method's error, so even its sign is unsure.", "The remaining notes are on the crystal's structure and ground state.", "Its volume ends 5% smaller than in the measured structure from which it began. The calculation leaves out thermal and zero-point expansion.", "The magnetic order is undecided, since the lowest states are too close to rank with confidence."]}, "run_times": {"this_property": ["r²SCAN+rVV10 relaxation in a fixed cell, 7 runs (40 atoms, 120 k-points, spin-polarised): from 23 s (2 steps) to 65 s (5 steps) on 16 vCPUs (AMD EPYC), summing to 5.1 min.", "r²SCAN+rVV10 single point with band energies, 3 runs (40 atoms, 120 k-points, spin-polarised): from 21 s (bands at 38 k-points) to 41 s (bands at 71 k-points) on 16 vCPUs (AMD EPYC), summing to 1.7 min.", "Together these used 1.8 vCPU-hours."]}}